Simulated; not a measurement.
{"formula": "VCr2Fe", "space_group": "F-43m", "property": "magnetic ordering temperature, exchange couplings and magnons", "method": {"name": "r²SCAN linear response, with a classical Monte Carlo", "program": "The DFT code and UppASD 6.0.2"}, "notes": ["The spins are turned slightly, with all the electrons free to relax, and the energy is mapped on E = −Σ J e·e over pairs of unit vectors, so a positive J favours parallel spins.", "The model leaves out anisotropy, which can hold a collinear order against a small gain.", "The Curie–Weiss temperature is much rougher than an ordering temperature, and can have the wrong sign where couplings compete.", "A coupling's neighbours are the number of such pairs that an atom of its first site has, on average.", "An element's sites are numbered as they come in the structure.", "The remaining notes are on the crystal's structure and ground state.", "r²SCAN puts the magnetic metals Cr, Fe and Co too low in energy beside many of their compounds, so one that has been made can seem unstable, most of all where that element is among its competing phases.", "r²SCAN can give a metal moments that are too large, or that the real one lacks, and can choose the wrong order."], "caution": "Some of these results are doubtful; see the notes after them.", "structure": {"cell": {"a": 5.921}, "sites": [["V", "4a", 0, 0, 0], ["Cr", "4b", 0.5, 0.5, 0.5], ["Cr", "4c", 0.25, 0.25, 0.25], ["Fe", "4d", 0.75, 0.75, 0.75]], "relaxed_in": "r²SCAN", "starting_structure": "a calculated one from the Open Quantum Materials Database"}, "values": {"curie_temperature_K": null, "mean_field_temperature_K": null, "curie_weiss_temperature_K": -3830, "model_keeps_the_order": false, "magnon_bandwidth_meV": null, "mean_spins_with_what_they_induce_μB": {"V": 1.76, "Cr1": 2.54, "Cr2": 2.54, "Fe": 2.64}, "chief_couplings": [{"pair": "V–Cr2", "distance_Å": 2.56, "neighbours": 4, "spins": "opposed", "J_meV": -114.0}, {"pair": "V–Fe", "distance_Å": 2.56, "neighbours": 4, "spins": "opposed", "J_meV": -28.4}, {"pair": "Cr1–Cr2", "distance_Å": 2.56, "neighbours": 4, "spins": "opposed", "J_meV": -174.9}, {"pair": "Cr1–Fe", "distance_Å": 2.56, "neighbours": 4, "spins": "opposed", "J_meV": 50.9}, {"pair": "Cr1–Fe", "distance_Å": 4.91, "neighbours": 12, "spins": "opposed", "J_meV": -15.2}, {"pair": "V–Cr1", "distance_Å": 2.96, "neighbours": 6, "spins": "parallel", "J_meV": -3.0}, {"pair": "Cr2–Fe", "distance_Å": 2.96, "neighbours": 6, "spins": "parallel", "J_meV": -12.1}, {"pair": "Fe–Fe", "distance_Å": 4.19, "neighbours": 12, "spins": "parallel", "J_meV": -17.2}, {"pair": "Cr2–Cr2", "distance_Å": 4.19, "neighbours": 12, "spins": "parallel", "J_meV": -14.4}]}, "ground_state": {"method": "r²SCAN", "program": "dft", "energy_above_hull_meV_per_atom": 118, "magnetic_order": "ferrimagnetic"}, "notes_on_the_results": {"notes": ["In this calculation it is a metal.", "All of one atom's couplings add up to: V +681, Cr1 +685, Cr2 +1070, Fe −67.3 meV. In such a sum each counts as positive where it favours this order. The model fades them out between 12 and 24 Å, and each sum is of the faded ones, though the chief couplings are given whole. In the model, parallel spins lie 802 meV per spin above this order, with the structure held.", "Cooled in UppASD, the model ends in a spiral or canted state, 13 meV per spin below this order. That gain is 4.3% of the cooled state's energy. In that state the Cr1–Fe pairs at 2.56 Å that are opposed in this order have a mean cosine of −0.34, and the Fe–Fe pairs at 4.19 Å that are parallel in this order have a mean cosine of +0.10.", "In a classical Monte Carlo (UppASD) the cooled state orders at 2210 K, against 3210 K in mean field. Since that state isn't the collinear order that was calculated, neither of its temperatures is given as a value. Couplings from small turns may not hold so far from the calculated order, so they suggest only that turning some spins would lower it. In a ferrimagnet the Curie–Weiss temperature describes only the susceptibility far above the transition, and says little about the transition itself.", "The response is on a k-mesh of 1,728 points, with a smearing of 0.1 eV.", "A metal's distant couplings converge slowly. In our test on 142 metals of up to 16 atoms, by the force theorem, a k-mesh 1.5 times as fine, with the couplings faded out by 36 Å, changed the mean-field temperature by a median 1%. It changed those stiffnesses and magnon speeds that we would give as values by a median 3%, and one in ten by over 14%, and it reversed the order's stability against small turns in 9 of the metals."]}, "run_times": {"this_property": ["r²SCAN single point (4 atoms, 7×7×7 k-mesh, spin-polarised, light settings): 5 s on 4 vCPUs (AMD EPYC).", "r²SCAN single point with exchange couplings (4 atoms, 12×12×12 k-mesh, spin-polarised): 9.8 min on 8 vCPUs (Intel Xeon).", "UppASD, classical Heisenberg Monte Carlo temperature scan with the model's ground state (4 spins and 8,952 couplings per cell, supercells of some thousands of spins): 20 min on 4 vCPUs (AMD EPYC).", "Together these used 2.7 vCPU-hours."]}}